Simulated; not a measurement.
{"material": "amorphous Ga₀.₇Mg₀.₃O₁.₁₆N₀.₁₃ on Si", "family": "amorphous insulators on silicon, germanium and other cubic channels", "design": {"channel": "Si", "host": "Ga", "guest": "Mg", "share": 0.3, "nitrogen": 0.1}, "what": "one periodic stack of amorphous Ga₀.₇Mg₀.₃O₁.₁₆N₀.₁₃ and Si(001), with two interfaces", "formula": "Ga44Mg19N10O86Si88", "method": "A stack is periodic, with two abrupt interfaces on Si(001), and has no native oxide, interlayer, hydrogen or fixed charge. The insulator has just enough extra anions to take the electrons of the faces' cut bonds. The insulator was melted and quenched between the faces by the learned potential PET-MAD, with every mass set to 25 u, under restraints that keep the channel whole, its back bonds free of anions, the anions apart and the film unpolarised. Then r²SCAN relaxed it for up to about eight steps at one k-point, with the channel's inner planes held, and lined up the two sides by the potentials at their atoms. The insulator's edges are medians over 6 cells of the glass alone, which PET-MAD quenched and r²SCAN relaxed. They are from PBE0 with 1/ε∞ of exact exchange, in one snapshot of PET-MAD's zero-point and 300 K vibrations. The channel's edges are HSE06's at r²SCAN's lattice, with the valence edge raised as spin–orbit coupling raises r²SCAN's. The code is our DFT code, but for the channel's lattice and spin–orbit shift and the glass's ε∞, which are VASP's.", "check_against_measurements": {"summary": "This method failed its check, against internal photoemission from one group on 12 channels and photoemission from seven groups on silicon. Between channels, a change in the insulator's conduction edge over the channel's valence edge was 0.68 eV off (root mean square), where 0.5 was allowed and predicting no change gives 0.70. A change of insulator was 0.69 eV off for electrons, against 0.64, and 0.87 for holes, against 0.92. Without silica, both were about twice as far off as predicting no change. Against internal photoemission, the conduction edges of insulators other than silica lay 0.5 eV too low on silicon, on average, and 0.5 eV too high on germanium. Barriers for holes were 0.7 eV too high on average, and Al₂O₃'s and HfO₂'s on silicon 0.9 to 2.3 eV too high. Nine of the alloy channels weren't compared, SiGe among them. The channel's gap, which the barrier for electrons subtracts, is unchecked, as are the density, the permittivity and the bonds.", "properties": {}}, "caveats": ["The potential feels no long-range field, and it sets where the ions near the interface end up, and so the interface's dipole. Melting eight pairs again in r²SCAN moved their mean barriers by up to 0.7 eV, and the standard errors leave that out.", "A stack has a gap if r²SCAN gives it over 0.3 eV at its one k-point. The others are averaged in, and the mean is unsound if they are the majority.", "By our own rule, a cell is partly crystallised if its cations' strongest Bragg peak is over half a perfect crystal's. Glassy ones have 0.15 to 0.4 of it, and some lie between.", "The hybrid's gaps of these glasses can miss those of real films by about 2 eV either way. Silica's is 9.9 eV against a measured 8.9 (Afanas'ev and Stesmans, 2000)."], "this_stack": {"electron_barrier_ev": 0.238, "hole_barrier_ev": 3.218, "r2scan_gap_at_one_k_point_ev": 0.903}, "mean_of_all_stacks": {"electron_barrier_ev": -0.106, "hole_barrier_ev": 3.561, "percent_with_a_gap": 50.0}, "partly_crystallised": false, "strongest_bragg_peak_of_the_cations": 0.183, "mean_atom_of_the_channel_faces": {"bonds_to_insulator_anions": 2.0, "bonds_to_insulator_cations": 0.062, "bonds_along_the_face": 0.0, "share_with_under_four_bonds": 0.0}, "largest_force_left_ev_angstrom": 0.133, "quench_ps": 14.7, "structure_from_learned_potential": {"lattice_angstrom": [[10.88, 0.0, 0.0], [0.0, 10.88, 0.0], [0.0, 0.0, 32.494]], "sites_fractional": [["Si", 0.9874, 0.9841, 0.4187], ["Si", 0.2774, 0.2718, 0.4216], ["Si", 0.9679, 0.4802, 0.4199], ["Si", 0.2804, 0.7598, 0.4214], ["Si", 0.4842, 0.9796, 0.4225], ["Si", 0.7723, 0.2638, 0.4135], ["Si", 0.4959, 0.4696, 0.4198], ["Si", 0.7775, 0.7774, 0.425], ["Si", 0.1266, 0.378, 0.381], ["Si", 0.3779, 0.1241, 0.3797], ["Si", 0.1308, 0.868, 0.38], ["Si", 0.3882, 0.6217, 0.3794], ["Si", 0.6308, 0.3729, 0.3739], ["Si", 0.8848, 0.1237, 0.3746], ["Si", 0.6302, 0.8765, 0.3809], ["Si", 0.8694, 0.6275, 0.3788], ["Si", 0.0083, 0.2535, 0.3352], ["Si", 0.2502, 0.9997, 0.3369], ["Si", 0.0013, 0.7485, 0.3366], ["Si", 0.2513, 0.5029, 0.3372], ["Si", 0.5003, 0.2466, 0.3351], ["Si", 0.7499, 0.0011, 0.3357], ["Si", 0.5062, 0.7513, 0.3367], ["Si", 0.7494, 0.5054, 0.3343], ["Si", 0.125, 0.125, 0.293], ["Si", 0.375, 0.375, 0.293], ["Si", 0.125, 0.625, 0.293], ["Si", 0.375, 0.875, 0.293], ["Si", 0.625, 0.125, 0.293], ["Si", 0.875, 0.375, 0.293], ["Si", 0.625, 0.625, 0.293], ["Si", 0.875, 0.875, 0.293], ["Si", 0.0, 0.0, 0.2511], ["Si", 0.25, 0.25, 0.2511], ["Si", 0.0, 0.5, 0.2511], ["Si", 0.25, 0.75, 0.2511], ["Si", 0.5, 0.0, 0.2511], ["Si", 0.75, 0.25, 0.2511], ["Si", 0.5, 0.5, 0.2511], ["Si", 0.75, 0.75, 0.2511], ["Si", 0.125, 0.375, 0.2093], ["Si", 0.375, 0.125, 0.2093], ["Si", 0.125, 0.875, 0.2093], ["Si", 0.375, 0.625, 0.2093], ["Si", 0.625, 0.375, 0.2093], ["Si", 0.875, 0.125, 0.2093], ["Si", 0.625, 0.875, 0.2093], ["Si", 0.875, 0.625, 0.2093], ["Si", 0.0, 0.25, 0.1674], ["Si", 0.25, 0.0, 0.1674], ["Si", 0.0, 0.75, 0.1674], ["Si", 0.25, 0.5, 0.1674], ["Si", 0.5, 0.25, 0.1674], ["Si", 0.75, 0.0, 0.1674], ["Si", 0.5, 0.75, 0.1674], ["Si", 0.75, 0.5, 0.1674], ["Si", 0.125, 0.125, 0.1256], ["Si", 0.375, 0.375, 0.1256], ["Si", 0.125, 0.625, 0.1256], ["Si", 0.375, 0.875, 0.1256], ["Si", 0.625, 0.125, 0.1256], ["Si", 0.875, 0.375, 0.1256], ["Si", 0.625, 0.625, 0.1256], ["Si", 0.875, 0.875, 0.1256], ["Si", 0.9977, 0.9991, 0.0846], ["Si", 0.2518, 0.251, 0.0825], ["Si", 0.9998, 0.4972, 0.0818], ["Si", 0.2552, 0.747, 0.0841], ["Si", 0.4982, 0.9987, 0.0838], ["Si", 0.7541, 0.2489, 0.0829], ["Si", 0.4991, 0.4967, 0.0828], ["Si", 0.7548, 0.7478, 0.0835], ["Si", 0.1217, 0.3668, 0.0391], ["Si", 0.377, 0.1243, 0.0402], ["Si", 0.1243, 0.8715, 0.0456], ["Si", 0.3773, 0.623, 0.0402], ["Si", 0.6252, 0.3704, 0.0407], ["Si", 0.8791, 0.1221, 0.0408], ["Si", 0.6244, 0.8707, 0.0442], ["Si", 0.8817, 0.6298, 0.0387], ["Si", 0.0228, 0.2159, 0.9946], ["Si", 0.2316, 0.007, 0.0039], ["Si", 0.0297, 0.7412, 0.9966], ["Si", 0.2242, 0.5202, 0.0014], ["Si", 0.529, 0.2175, 0.9983], ["Si", 0.7335, 0.0079, 0.0031], ["Si", 0.5246, 0.7318, 0.9998], ["Si", 0.7335, 0.5178, 0.0022], ["Ga", 0.1769, 0.8742, 0.5519], ["O", 0.3246, 0.2244, 0.5806], ["Ga", 0.6216, 0.7369, 0.7636], ["O", 0.2086, 0.7188, 0.7981], ["O", 0.9704, 0.9964, 0.8976], ["Ga", 0.6949, 0.5837, 0.9207], ["Mg", 0.9473, 0.6104, 0.6573], ["O", 0.7263, 0.5842, 0.6416], ["N", 0.5984, 0.7684, 0.6019], ["Ga", 0.6861, 0.9372, 0.5752], ["Mg", 0.5368, 0.0686, 0.6613], ["Ga", 0.5936, 0.911, 0.8514], ["Ga", 0.36, 0.8317, 0.9197], ["O", 0.2451, 0.1462, 0.7388], ["Ga", 0.317, 0.3049, 0.8414], ["O", 0.1041, 0.2236, 0.6314], ["O", 0.4798, 0.4636, 0.6139], ["N", 0.9746, 0.7554, 0.7485], ["Mg", 0.8492, 0.3431, 0.9181], ["O", 0.877, 0.8009, 0.6557], ["Ga", 0.3678, 0.886, 0.6904], ["O", 0.4886, 0.552, 0.8281], ["O", 0.5033, 0.9693, 0.5563], ["O", 0.4969, 0.032, 0.8836], ["O", 0.5256, 0.0063, 0.4708], ["O", 0.8699, 0.369, 0.4314], ["Ga", 0.4243, 0.9017, 0.5031], ["O", 0.4594, 0.7354, 0.5099], ["O", 0.8959, 0.244, 0.7519], ["Ga", 0.4088, 0.1232, 0.5453], ["Ga", 0.8936, 0.1289, 0.7096], ["Mg", 0.7166, 0.2079, 0.6277], ["O", 0.8782, 0.5224, 0.7113], ["Mg", 0.4207, 0.4047, 0.9257], ["Mg", 0.2685, 0.3552, 0.7431], ["O", 0.4488, 0.7149, 0.7593], ["Ga", 0.0834, 0.6659, 0.4924], ["O", 0.9533, 0.7512, 0.8426], ["O", 0.4868, 0.7946, 0.875], ["Mg", 0.1167, 0.9503, 0.9299], ["Ga", 0.4733, 0.3767, 0.6636], ["O", 0.0632, 0.1553, 0.5376], ["Ga", 0.0796, 0.4622, 0.8282], ["O", 0.2402, 0.6924, 0.4651], ["O", 0.7279, 0.2069, 0.9038], ["Mg", 0.0667, 0.0812, 0.8453], ["O", 0.6577, 0.1182, 0.802], ["O", 0.2329, 0.1617, 0.853], ["Ga", 0.0476, 0.8036, 0.8007], ["O", 0.3779, 0.7226, 0.6696], ["Ga", 0.9127, 0.6237, 0.8746], ["Ga", 0.5371, 0.4067, 0.5164], ["Ga", 0.3449, 0.401, 0.5799], ["O", 0.4121, 0.259, 0.7844], ["Ga", 0.8525, 0.8392, 0.7143], ["N", 0.6917, 0.7603, 0.7094], ["O", 0.4906, 0.2567, 0.9505], ["O", 0.1316, 0.6093, 0.677], ["O", 0.7802, 0.2816, 0.5089], ["Mg", 0.6213, 0.6436, 0.4989], ["O", 0.8364, 0.2759, 0.5868], ["O", 0.5677, 0.2421, 0.6591], ["O", 0.3092, 0.3465, 0.6786], ["Mg", 0.1576, 0.1263, 0.5867], ["O", 0.2717, 0.4656, 0.9573], ["O", 0.4024, 0.9634, 0.6418], ["Ga", 0.6616, 0.5157, 0.822], ["Ga", 0.9575, 0.3895, 0.7345], ["Ga", 0.1551, 0.1021, 0.4943], ["O", 0.5607, 0.5033, 0.4641], ["Ga", 0.3332, 0.6164, 0.5157], ["Mg", 0.8071, 0.2271, 0.8018], ["O", 0.0019, 0.4536, 0.6318], ["O", 0.1242, 0.102, 0.9829], ["O", 0.7896, 0.9394, 0.9647], ["O", 0.5292, 0.4941, 0.702], ["O", 0.3854, 0.3733, 0.4309], ["Ga", 0.0676, 0.5375, 0.5784], ["N", 0.242, 0.8675, 0.7286], ["O", 0.2979, 0.6695, 0.9023], ["O", 0.2478, 0.9238, 0.8875], ["O", 0.0448, 0.6889, 0.6064], ["Ga", 0.4145, 0.6134, 0.711], ["O", 0.1723, 0.6096, 0.5361], ["O", 0.5294, 0.2268, 0.5213], ["Ga", 0.8784, 0.6185, 0.7636], ["O", 0.3055, 0.4283, 0.8806], ["N", 0.7142, 0.5987, 0.7761], ["Mg", 0.8888, 0.1672, 0.5379], ["N", 0.3939, 0.9752, 0.8037], ["Mg", 0.1671, 0.1945, 0.6852], ["Mg", 0.6458, 0.9977, 0.758], ["Ga", 0.6952, 0.7575, 0.6509], ["Ga", 0.5625, 0.1758, 0.9038], ["O", 0.0882, 0.9477, 0.5944], ["O", 0.2219, 0.407, 0.8047], ["O", 0.2375, 0.2171, 0.4651], ["O", 0.8504, 0.232, 0.6679], ["O", 0.0096, 0.8158, 0.9536], ["N", 0.6593, 0.5073, 0.545], ["Ga", 0.1411, 0.0029, 0.7436], ["Ga", 0.9603, 0.8373, 0.6043], ["N", 0.3804, 0.4593, 0.528], ["Ga", 0.8288, 0.0876, 0.88], ["Ga", 0.806, 0.4112, 0.5447], ["O", 0.2977, 0.7836, 0.5823], ["Mg", 0.8671, 0.8745, 0.5063], ["O", 0.9668, 0.2692, 0.9535], ["Ga", 0.5603, 0.2499, 0.8126], ["O", 0.033, 0.0444, 0.4609], ["Ga", 0.1629, 0.4448, 0.6624], ["O", 0.0835, 0.9712, 0.7971], ["O", 0.2222, 0.4918, 0.6076], ["O", 0.4908, 0.0156, 0.7205], ["Ga", 0.8603, 0.8686, 0.9199], ["Ga", 0.6668, 0.1528, 0.4962], ["O", 0.799, 0.9991, 0.7255], ["Ga", 0.9542, 0.2935, 0.6276], ["O", 0.6727, 0.0346, 0.6211], ["O", 0.1033, 0.3543, 0.7104], ["O", 0.4835, 0.2751, 0.864], ["Mg", 0.6991, 0.5515, 0.7037], ["O", 0.7422, 0.9418, 0.8794], ["O", 0.0454, 0.0612, 0.702], ["O", 0.6422, 0.866, 0.799], ["O", 0.8846, 0.8826, 0.4373], ["O", 0.2875, 0.541, 0.739], ["O", 0.6861, 0.3561, 0.8098], ["Ga", 0.3912, 0.0946, 0.7616], ["O", 0.6356, 0.6292, 0.9871], ["O", 0.7663, 0.5202, 0.8703], ["Ga", 0.4451, 0.852, 0.5996], ["O", 0.125, 0.6262, 0.9859], ["O", 0.2692, 0.9243, 0.9646], ["O", 0.3761, 0.8726, 0.4366], ["O", 0.9194, 0.1854, 0.8455], ["O", 0.8172, 0.7029, 0.9162], ["O", 0.7425, 0.7478, 0.4731], ["O", 0.6867, 0.1752, 0.4414], ["O", 0.4776, 0.7922, 0.9582], ["O", 0.6304, 0.1109, 0.9882], ["O", 0.8348, 0.8517, 0.5674], ["Ga", 0.4484, 0.6292, 0.8765], ["Ga", 0.3286, 0.8354, 0.7794], ["Ga", 0.1961, 0.5311, 0.9078], ["O", 0.0486, 0.8187, 0.5147], ["Mg", 0.2279, 0.6805, 0.629], ["Mg", 0.1555, 0.6861, 0.7297], ["O", 0.9491, 0.493, 0.5436], ["O", 0.7701, 0.4663, 0.9558], ["O", 0.0063, 0.5623, 0.4589], ["O", 0.7558, 0.0319, 0.5257], ["Ga", 0.3393, 0.0256, 0.8551], ["N", 0.2807, 0.9994, 0.5223], ["Ga", 0.6124, 0.5762, 0.5969], ["N", 0.0409, 0.505, 0.8821], ["O", 0.5358, 0.5398, 0.9149], ["O", 0.9742, 0.4829, 0.7855], ["Mg", 0.334, 0.5738, 0.7955]]}, "structure_after_r2scan": {"lattice_angstrom": [[10.88, 0.0, 0.0], [0.0, 10.88, 0.0], [0.0, 0.0, 32.494]], "sites_fractional": [["Si", 0.9827, 0.9847, 0.4167], ["Si", 0.2738, 0.2732, 0.4202], ["Si", 0.9641, 0.4812, 0.4186], ["Si", 0.2758, 0.7626, 0.4195], ["Si", 0.479, 0.9815, 0.4208], ["Si", 0.771, 0.2638, 0.412], ["Si", 0.4914, 0.4718, 0.4184], ["Si", 0.7718, 0.7785, 0.4233], ["Si", 0.124, 0.3797, 0.3806], ["Si", 0.3744, 0.1258, 0.3787], ["Si", 0.127, 0.869, 0.379], ["Si", 0.3849, 0.6233, 0.3786], ["Si", 0.6283, 0.3743, 0.3738], ["Si", 0.8829, 0.1243, 0.3732], ["Si", 0.6264, 0.8784, 0.3801], ["Si", 0.8654, 0.628, 0.3781], ["Si", 0.0079, 0.254, 0.3346], ["Si", 0.2492, 0.9992, 0.3361], ["Si", 0.9991, 0.7475, 0.3359], ["Si", 0.25, 0.502, 0.3366], ["Si", 0.4997, 0.2469, 0.3346], ["Si", 0.7491, 0.0008, 0.3349], ["Si", 0.5048, 0.7514, 0.3359], ["Si", 0.7481, 0.5042, 0.3337], ["Si", 0.125, 0.125, 0.293], ["Si", 0.375, 0.375, 0.293], ["Si", 0.125, 0.625, 0.293], ["Si", 0.375, 0.875, 0.293], ["Si", 0.625, 0.125, 0.293], ["Si", 0.875, 0.375, 0.293], ["Si", 0.625, 0.625, 0.293], ["Si", 0.875, 0.875, 0.293], ["Si", 0.0, 0.0, 0.2511], ["Si", 0.25, 0.25, 0.2511], ["Si", 0.0, 0.5, 0.2511], ["Si", 0.25, 0.75, 0.2511], ["Si", 0.5, 0.0, 0.2511], ["Si", 0.75, 0.25, 0.2511], ["Si", 0.5, 0.5, 0.2511], ["Si", 0.75, 0.75, 0.2511], ["Si", 0.125, 0.375, 0.2093], ["Si", 0.375, 0.125, 0.2093], ["Si", 0.125, 0.875, 0.2093], ["Si", 0.375, 0.625, 0.2093], ["Si", 0.625, 0.375, 0.2093], ["Si", 0.875, 0.125, 0.2093], ["Si", 0.625, 0.875, 0.2093], ["Si", 0.875, 0.625, 0.2093], ["Si", 0.0, 0.25, 0.1674], ["Si", 0.25, 0.0, 0.1674], ["Si", 0.0, 0.75, 0.1674], ["Si", 0.25, 0.5, 0.1674], ["Si", 0.5, 0.25, 0.1674], ["Si", 0.75, 0.0, 0.1674], ["Si", 0.5, 0.75, 0.1674], ["Si", 0.75, 0.5, 0.1674], ["Si", 0.125, 0.125, 0.1256], ["Si", 0.375, 0.375, 0.1256], ["Si", 0.125, 0.625, 0.1256], ["Si", 0.375, 0.875, 0.1256], ["Si", 0.625, 0.125, 0.1256], ["Si", 0.875, 0.375, 0.1256], ["Si", 0.625, 0.625, 0.1256], ["Si", 0.875, 0.875, 0.1256], ["Si", 0.9966, 0.9996, 0.0848], ["Si", 0.2504, 0.2523, 0.0825], ["Si", 0.999, 0.4981, 0.0816], ["Si", 0.2549, 0.7471, 0.084], ["Si", 0.4977, 0.9993, 0.0837], ["Si", 0.7525, 0.2509, 0.0828], ["Si", 0.4974, 0.499, 0.0826], ["Si", 0.7529, 0.7495, 0.0833], ["Si", 0.121, 0.3681, 0.0385], ["Si", 0.3752, 0.1256, 0.0403], ["Si", 0.1234, 0.8717, 0.0459], ["Si", 0.3758, 0.6244, 0.0388], ["Si", 0.6231, 0.3741, 0.0401], ["Si", 0.8771, 0.1231, 0.0411], ["Si", 0.6227, 0.8723, 0.0432], ["Si", 0.8802, 0.6313, 0.0383], ["Si", 0.0214, 0.2149, 0.9956], ["Si", 0.2304, 0.0068, 0.0044], ["Si", 0.0283, 0.7427, 0.997], ["Si", 0.2217, 0.5217, 0.0001], ["Si", 0.5252, 0.2218, 0.9985], ["Si", 0.7301, 0.0135, 0.0031], ["Si", 0.5221, 0.7352, 0.9985], ["Si", 0.7308, 0.5221, 0.0014], ["Ga", 0.1643, 0.8821, 0.5497], ["O", 0.3113, 0.2318, 0.5784], ["Ga", 0.6088, 0.7477, 0.7618], ["O", 0.1968, 0.729, 0.7967], ["O", 0.9661, 0.9947, 0.8956], ["Ga", 0.6859, 0.5906, 0.9206], ["Mg", 0.9333, 0.6177, 0.6564], ["O", 0.7111, 0.593, 0.6406], ["N", 0.5842, 0.7762, 0.6001], ["Ga", 0.6734, 0.9453, 0.5732], ["Mg", 0.5258, 0.0774, 0.6605], ["Ga", 0.5875, 0.9136, 0.8516], ["Ga", 0.3525, 0.8363, 0.9199], ["O", 0.2343, 0.1596, 0.7376], ["Ga", 0.3077, 0.3135, 0.8398], ["O", 0.0915, 0.2321, 0.6297], ["O", 0.4652, 0.4723, 0.6126], ["N", 0.964, 0.7664, 0.7447], ["Mg", 0.837, 0.3345, 0.9229], ["O", 0.8613, 0.8109, 0.6533], ["Ga", 0.3534, 0.8952, 0.6886], ["O", 0.4759, 0.5619, 0.8262], ["O", 0.4904, 0.9772, 0.5546], ["O", 0.492, 0.0389, 0.8811], ["O", 0.5179, 0.011, 0.4694], ["O", 0.8685, 0.3681, 0.4306], ["Ga", 0.4141, 0.9081, 0.5018], ["O", 0.4487, 0.7418, 0.5085], ["O", 0.88, 0.2575, 0.7499], ["Ga", 0.3938, 0.1306, 0.5426], ["Ga", 0.8806, 0.1393, 0.7089], ["Mg", 0.7033, 0.2151, 0.6256], ["O", 0.8665, 0.5352, 0.7096], ["Mg", 0.4138, 0.4056, 0.9229], ["Mg", 0.2509, 0.3667, 0.7412], ["O", 0.4359, 0.7249, 0.7573], ["Ga", 0.0744, 0.6725, 0.4901], ["O", 0.9261, 0.719, 0.8264], ["O", 0.4783, 0.7993, 0.8737], ["Mg", 0.1116, 0.9589, 0.9312], ["Ga", 0.461, 0.3866, 0.6625], ["O", 0.05, 0.1614, 0.5351], ["Ga", 0.0712, 0.4748, 0.8264], ["O", 0.2326, 0.6973, 0.4633], ["O", 0.7219, 0.2059, 0.9029], ["Mg", 0.0615, 0.0872, 0.8455], ["O", 0.6499, 0.1287, 0.8015], ["O", 0.2257, 0.1699, 0.8522], ["Ga", 0.038, 0.8125, 0.7967], ["O", 0.3627, 0.732, 0.6681], ["Ga", 0.899, 0.6257, 0.8726], ["Ga", 0.5263, 0.4117, 0.5148], ["Ga", 0.3323, 0.4086, 0.5782], ["O", 0.4038, 0.2674, 0.786], ["Ga", 0.8388, 0.8479, 0.7123], ["N", 0.6759, 0.7735, 0.7075], ["O", 0.4845, 0.2602, 0.9505], ["O", 0.1201, 0.6184, 0.6744], ["O", 0.7618, 0.2894, 0.5078], ["Mg", 0.6113, 0.6496, 0.4979], ["O", 0.8244, 0.2823, 0.585], ["O", 0.5545, 0.2516, 0.6568], ["O", 0.2962, 0.3566, 0.6771], ["Mg", 0.1434, 0.1354, 0.5846], ["O", 0.2657, 0.4668, 0.9553], ["O", 0.3918, 0.9721, 0.6406], ["Ga", 0.6478, 0.5269, 0.8199], ["Ga", 0.9427, 0.404, 0.7329], ["Ga", 0.1443, 0.1089, 0.4921], ["O", 0.5542, 0.5068, 0.4631], ["Ga", 0.3223, 0.6223, 0.5138], ["Mg", 0.7984, 0.2389, 0.8013], ["O", 0.9882, 0.4616, 0.6301], ["O", 0.1219, 0.1003, 0.9827], ["O", 0.7841, 0.9545, 0.9624], ["O", 0.517, 0.505, 0.7004], ["O", 0.3831, 0.3734, 0.4297], ["Ga", 0.0549, 0.5453, 0.5764], ["N", 0.2291, 0.8796, 0.727], ["O", 0.2894, 0.6776, 0.9019], ["O", 0.2415, 0.9332, 0.8877], ["O", 0.0303, 0.6962, 0.6043], ["Ga", 0.4009, 0.6228, 0.7094], ["O", 0.1612, 0.6166, 0.5344], ["O", 0.5149, 0.2317, 0.5184], ["Ga", 0.87, 0.6371, 0.7695], ["O", 0.2984, 0.4409, 0.8776], ["N", 0.7014, 0.6086, 0.7736], ["Mg", 0.8751, 0.1754, 0.5354], ["N", 0.377, 0.9856, 0.8018], ["Mg", 0.1546, 0.2052, 0.6838], ["Mg", 0.6341, 0.0095, 0.7574], ["Ga", 0.681, 0.7661, 0.6492], ["Ga", 0.5559, 0.1788, 0.9043], ["O", 0.0742, 0.9553, 0.5921], ["O", 0.2104, 0.4143, 0.8026], ["O", 0.2335, 0.2211, 0.4643], ["O", 0.837, 0.2356, 0.6656], ["O", 0.0047, 0.8208, 0.9544], ["N", 0.6461, 0.5135, 0.5443], ["Ga", 0.1302, 0.0153, 0.7429], ["Ga", 0.9465, 0.8442, 0.6022], ["N", 0.3694, 0.4654, 0.5262], ["Ga", 0.8227, 0.0869, 0.8783], ["Ga", 0.7924, 0.4182, 0.5436], ["O", 0.2844, 0.7937, 0.581], ["Mg", 0.8556, 0.8801, 0.5042], ["O", 0.9648, 0.264, 0.9535], ["Ga", 0.5525, 0.2581, 0.8144], ["O", 0.0242, 0.0487, 0.4589], ["Ga", 0.1489, 0.4537, 0.6603], ["O", 0.0715, 0.9796, 0.7963], ["O", 0.209, 0.4993, 0.6055], ["O", 0.4796, 0.0303, 0.7198], ["Ga", 0.856, 0.8724, 0.9214], ["Ga", 0.6524, 0.1562, 0.4939], ["O", 0.7863, 0.0085, 0.7242], ["Ga", 0.9409, 0.3014, 0.6263], ["O", 0.6593, 0.0424, 0.6192], ["O", 0.0882, 0.3643, 0.7084], ["O", 0.4755, 0.283, 0.8657], ["Mg", 0.6888, 0.5641, 0.7044], ["O", 0.7387, 0.9403, 0.8774], ["O", 0.0337, 0.0734, 0.7016], ["O", 0.6281, 0.8758, 0.7978], ["O", 0.8795, 0.8835, 0.435], ["O", 0.2732, 0.5518, 0.7374], ["O", 0.675, 0.367, 0.8087], ["Ga", 0.3798, 0.107, 0.7612], ["O", 0.635, 0.6341, 0.9843], ["O", 0.7495, 0.5345, 0.8681], ["Ga", 0.4325, 0.861, 0.5978], ["O", 0.1227, 0.6286, 0.9836], ["O", 0.266, 0.9243, 0.9646], ["O", 0.3707, 0.8754, 0.435], ["O", 0.9109, 0.1851, 0.8435], ["O", 0.8134, 0.709, 0.9145], ["O", 0.7346, 0.7511, 0.4715], ["O", 0.6882, 0.1719, 0.4399], ["O", 0.4766, 0.7952, 0.9564], ["O", 0.6278, 0.117, 0.9877], ["O", 0.8211, 0.8569, 0.5652], ["Ga", 0.4384, 0.6337, 0.8761], ["Ga", 0.317, 0.8448, 0.7775], ["Ga", 0.1885, 0.5387, 0.9076], ["O", 0.0375, 0.8249, 0.5124], ["Mg", 0.214, 0.6891, 0.6265], ["Mg", 0.1423, 0.6972, 0.7266], ["O", 0.9378, 0.4955, 0.5419], ["O", 0.7663, 0.471, 0.9543], ["O", 0.9997, 0.5641, 0.4579], ["O", 0.7433, 0.0381, 0.5239], ["Ga", 0.332, 0.0326, 0.8544], ["N", 0.2693, 0.0052, 0.5201], ["Ga", 0.5984, 0.5841, 0.5958], ["N", 0.0359, 0.5192, 0.8798], ["O", 0.5272, 0.5436, 0.9136], ["O", 0.9633, 0.4903, 0.7841], ["Mg", 0.3217, 0.5842, 0.7939]]}, "definitions": "The barrier for holes is the channel's valence edge less the insulator's, and that for electrons is the insulator's conduction edge less the channel's. By our own rule, the glass's valence edge passes over one filled level for every 20 anions, which in oxides usually puts it 0.2 to 0.7 eV under the highest, and with nitrogen can put it further. Its conduction edge passes over up to as many empty levels that are spread over fewer than ten atoms.", "run_times": ["r²SCAN and HSE06 on the channel's crystal in our DFT code (8 atoms): 26 s on 16 vCPUs (Intel Xeon).", "melt, quench and vibrations of the glass with PET-MAD, 6 runs (128 atoms): 2,929 to 4,520 s each on 4 vCPUs (AMD EPYC).", "r²SCAN relaxation of the glass in our DFT code, 6 runs (128 atoms): 107 to 373 s each on 16 vCPUs (AMD EPYC, Intel Xeon).", "levels of the glass in our DFT code, once with HSE06 and twice with dielectric-dependent PBE0, 6 runs (128 atoms): 424 to 734 s each on 16 vCPUs (AMD EPYC, Intel Xeon).", "melt and quench of the insulator on the channel with PET-MAD, 10 runs (247 atoms): 825 to 1,395 s each on 16 vCPUs (AMD EPYC, Intel Xeon).", "r²SCAN relaxation of the stack in our DFT code, 10 runs (247 atoms): 130 to 752 s each on 16 vCPUs (AMD EPYC, Intel Xeon)."]}